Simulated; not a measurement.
{"series": "Pt(PF3)3*, on the clean faces of conductors", "what_changes": "the face", "about": "These values are gathered from the members' own records, and the series may have further members that aren't given here. A pair of members is compared in the methods that have both. The methods disagree on it if two put it in opposite orders, each by more than any stated margin, and it's otherwise too close to tell if one is within that margin. Signs are counted likewise. A percentage is null where the mean size is within the margin. Agreement between methods doesn't show that they're right.", "quantities": [{"quantity": "the energy of Pt(solid) + 9 HF(g) + 3 PH3(g) → Pt(PF3)3* + 9 H2(g), in eV", "methods_and_checks": ["Plane-wave PAW DFT. rev-vdW-DF2 made the structures and vibrations, from starts that learned potentials proposed, and r²SCAN+rVV10, optB88-vdW and RPBE are single points on those structures. optB88-vdW is close kin to rev-vdW-DF2, so their agreement shows little, and RPBE has no dispersion, so it binds large fragments too weakly. A star marks what is adsorbed. Each fragment is alone in its cell on a clean face, where a film that grows is crowded and rough. Energies are electronic, with no zero-point energy unless they say so. Against 9 binding energies of H, O and small molecules on Ru, Rh and Ir, derived from measurements, the mean absolute error was 0.33 eV (29% of the mean size) in rev-vdW-DF2, 0.49 (43%) in r²SCAN+rVV10, 0.33 (29%) in optB88-vdW and 0.29 (25%) in RPBE. In rev-vdW-DF2, all of them were too strong. RPBE's error is mostly that of NH₃ and two alkanes, which it binds too weakly or not at all. In rev-vdW-DF2, 7 differences between them of over 0.2 eV (0.61 on average) were 25% off, and 100% had the right sign. So rev-vdW-DF2 missed our pass mark (0.2 eV and 25%, with differences under 50% off and 85% right in sign). Trends between faces are barely tested. No measured case had a halogen, a precursor or a large ligand, or was on Mo or a compound. In all 26 whole reactions that were checked against tabulated enthalpies (of metal halides, carbonyls and RuO₄), all four methods put the way from the gaseous precursor to the film too far uphill, by a mean 1.6 to 1.9 eV a molecule (47% to 57% of the mean size). Their spread doesn't show this error, and how it's shared among the steps is unknown."], "members": [{"member": "Pt(111)", "note": "In DFT 2 of its 5 starts didn't stay whole, and the lowest of those became Pt(PF3)2* + PF3*, so this minimum may be a high and short-lived one, whose energy is no guide to how strongly the face binds it.", "rev-vdW-DF2": -7.32, "r²SCAN+rVV10": -8.45, "optB88-vdW": -7.83, "RPBE": -4.48}, {"member": "PtSi(011)", "rev-vdW-DF2": -6.73, "r²SCAN+rVV10": -7.64, "optB88-vdW": -7.26, "RPBE": -4.39}], "agreement": {"margin": 0.05, "all methods but RPBE": {"on_each_member's_sign": {"agree": 2, "disagree": 0}, "on_each_pair's_order": {"agree": 1, "disagree": 0}}, "all methods": {"on_each_member's_sign": {"agree": 2, "disagree": 0}, "on_each_pair's_order": {"agree": 1, "disagree": 0}}, "r²SCAN+rVV10 against rev-vdW-DF2": {"on_each_member's_sign": {"agree": 2, "disagree": 0}, "on_each_pair's_order": {"agree": 1, "disagree": 0}, "mean_difference": -1.02, "mean_absolute_difference_as_percent_of_the_mean_size": 14.5, "mean_absolute_difference_in_changes_between_members_as_percent_of_their_mean_size": 37.3}, "optB88-vdW against rev-vdW-DF2": {"on_each_member's_sign": {"agree": 2, "disagree": 0}, "on_each_pair's_order": {"agree": 1, "disagree": 0}, "mean_difference": -0.52, "mean_absolute_difference_as_percent_of_the_mean_size": 7.4, "mean_absolute_difference_in_changes_between_members_as_percent_of_their_mean_size": 3.4}, "RPBE against rev-vdW-DF2": {"on_each_member's_sign": {"agree": 2, "disagree": 0}, "on_each_pair's_order": {"agree": 1, "disagree": 0}, "mean_difference": 2.59, "mean_absolute_difference_as_percent_of_the_mean_size": 36.9, "mean_absolute_difference_in_changes_between_members_as_percent_of_their_mean_size": 84.7}}}]}